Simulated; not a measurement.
{"film": "amorphous Ga–Zn oxide (Ga:Zn = 2:1)", "defect": "an oxygen vacancy", "method": "Plane-wave PAW DFT in VASP 6.6.1, with the potentials In_d, Ga_d_GW, Zn, O and H, at 450 eV, in a periodic amorphous cell of about 72 metal atoms, made self-consistent at the one k-point (¼, ¼, ¼). Each run begins with a rough one in PBEsol, which in a charged cell gives a BRMIX warning, as it starts from neutral atoms. Every run is a single point at a structure that r²SCAN relaxed in our DFT code, in a cell that a learned potential had quenched. A defect's structure is a minimum from a search about one site. It needn't be the lowest there, nor its charge the stable one. The cell has one defect for about 100 O, and a uniform background cancels any charge. Its O are matched to the perfect film's by the least movement, which also names any vacant site, and a distance from the defect is from the nearest of that site and its H. The O K edge is the absorption of X-rays by one O's 1s electron, in the dipole approximation, as the mean of three polarisations. The cell is made self-consistent, without spin, with a whole 1s electron or half of one taken from that O and from the cell, in the meta-GGA r²SCAN or LAK. With that density held, the empty levels are found at four special k-points. A line's energy is its level, plus the cost in total energy of the whole hole in the same functional, plus one constant for each method, which puts crystalline ZnO's highest peak at 537.6 eV, the median of seven published spectra, which span 1.1 eV. Lines are Gaussians, 1 eV wide at half height, and there are no vibrations or excitations of a second electron. Everything is for 528 to 548 eV. The edge is where the cross-section first reaches 0.25 Mb, the mean energy is weighted by it, and a peak is a maximum that stands out by 3% of the highest. An initial-state shift is the depth of r²SCAN's 1s level with no hole, less the mean in the perfect cell. For that, the levels of the half of the atoms that lie furthest from the defect are aligned with the perfect cell's. The O is the hydroxyl's, or at a vacancy the one within 4 Å whose level the vacancy changes most, up or down. It's compared with the O at the same site of the perfect film. A film's spectrum would be the mean over all its O. In, Ga and Zn count as bonded to O within 2.65, 2.35 and 2.5 Å, and to H within 2.45, 2.2 and 2.25, and H to O within 1.3.", "film's_making": "The film is modelled by 8 cubic, periodic and stoichiometric cells of 168 atoms, with no surface and no hydrogen of their own. A learned potential cooled each from a melt, at 10 K/ps from 1,900 to 700 K, at no pressure. r²SCAN relaxed the cells to zero pressure, though a cube keeps a shear stress of about 1 GPa, and aged them: it put a vacancy (neutral, and +2) or a proton at each O, or a hydride beside each metal atom, relaxed, undid that and relaxed again, and kept any form that was over 0.04 eV lower with no O–O or metal–metal bond. A wider search can still find lower ones. A sputtered or ALD film isn't made so, and its structure may differ.", "known_errors": "At three sites in r²SCAN with a whole hole, a 3×3×3 mesh in place of the four k-points changed the cross-section by 1% on average, and moved the edge and peaks by at most 0.1 eV, though a faint peak can come or go. No larger cell was tried, and no second code has repeated a spectrum.", "lab_check": "Six measured peaks of crystalline β-Ga₂O₃, In₂O₃ and Mg(OH)₂ were compared with our nearest ones. On the scale that we had fixed beforehand, from the highest peaks of ZnO and MgO, r²SCAN's with a whole hole were 1.0 eV off on average, or 30% of the peaks' spacing, which misses our bar of 15%. That matched different peaks of MgO, so after seeing the spectra we set the scale here on ZnO alone. On it the miss is 0.5 eV (15%) with a whole hole in either functional, which is no fresh test. Half a hole does as well on the oxides, but gives no separate first peak in the hydroxide. The heights weren't checked, and we found no measured spectrum of a film like these or of a defect.", "series": "O K edges: oxygen vacancies in amorphous Ga–Zn oxide (Ga:Zn = 2:1)", "cell": {"name": "cell 4, site 161", "atoms_with_no_defect": "Ga48 Zn24 O96", "side_Å": 12.8, "film's_density_g/cm³": 5.08}, "charge": "0", "metals_about_the_vacant_site_in_the_perfect_film": "Ga2Zn", "atoms_within_4_Å_of_the_defect_or_described_below,_by_their_numbers_in_this_cell,_xyz_in_Å": "the vacant site: 0.00 0.00 0.00; Ga 42: -0.83 -0.93 -1.17; Zn 66: 1.52 -0.51 -0.67; Ga 30: 0.31 1.11 2.08; O 121: 2.01 0.82 1.32; O 80: -0.36 2.31 -1.50; O 86: -0.76 -0.37 2.65; O 145: -1.37 -2.57 -0.52; O 132: 1.78 0.63 -2.33; O 78: -0.79 2.49 1.68; O 111: -2.30 -0.15 -2.11; Ga 39: -1.27 2.96 -0.05; O 74: -0.13 -1.45 -3.02; O 149: 1.52 -3.05 0.63; Ga 21: 1.39 2.42 -2.13; Zn 56: -1.75 1.59 -2.73; O 95: 2.77 -1.81 -1.66; Ga 6: 0.67 0.08 -3.73; Zn 55: 2.71 2.59 0.65; Ga 23: 0.18 -1.86 3.36; Ga 45: -1.59 -3.38 1.17", "O": "atom 86", "is": "the most changed O within 4 Å", "neighbours_(and_how_many_O_each_metal_has)": "Ga at 1.90 Å (4 O), Ga at 1.91 Å (4 O), Ga at 1.93 Å (4 O)", "from_the_defect_Å": 2.78, "in_the_perfect_film": "Ga at 1.87 Å (4 O), Ga at 1.89 Å (4 O), Ga at 1.95 Å (5 O)", "moved_from_there_Å": 0.14, "initial-state_shift_in_r²SCAN_eV": 0.87, "of_which_the_change_from_the_perfect_film_eV": 0.51, "absorption_in_the_perfect_film": {"cross-section_in_Mb_at_every_0.5_eV_from_528_eV": {"r²SCAN, whole hole": "0.00 0.00 0.00 0.00 0.00 0.00 0.00 0.01 0.05 0.13 0.33 0.71 1.10 1.21 1.20 1.09 0.90 0.81 0.88 0.95 0.91 0.83 0.71 0.59 0.56 0.54 0.48 0.41 0.41 0.43 0.41 0.35 0.31 0.29 0.27 0.29 0.30 0.31 0.33 0.38 0.41", "r²SCAN, half a hole": "0.00 0.00 0.00 0.00 0.00 0.00 0.00 0.02 0.07 0.14 0.28 0.48 0.68 0.90 1.13 1.18 1.05 0.99 1.10 1.18 1.20 1.15 0.93 0.78 0.79 0.75 0.63 0.57 0.60 0.58 0.50 0.45 0.40 0.36 0.35 0.34 0.33 0.35 0.40 0.43 0.45", "LAK, whole hole": "0.00 0.00 0.00 0.00 0.00 0.00 0.00 0.02 0.06 0.14 0.35 0.73 1.08 1.18 1.17 1.05 0.87 0.82 0.89 0.92 0.86 0.78 0.67 0.57 0.54 0.51 0.45 0.39 0.40 0.42 0.40 0.35 0.31 0.29 0.28 0.30 0.31 0.31 0.33 0.37 0.39"}, "peaks_in_eV_(and_Mb)": {"r²SCAN, whole hole": "534.7 (1.21), 537.5 (0.95)", "r²SCAN, half a hole": "535.3 (1.19), 538.1 (1.20)", "LAK, whole hole": "534.7 (1.19), 537.4 (0.93)"}, "edge_eV": {"r²SCAN, whole hole": 532.84, "r²SCAN, half a hole": 532.92, "LAK, whole hole": 532.81}, "mean_energy_eV": {"r²SCAN, whole hole": 538.6, "r²SCAN, half a hole": 539.08, "LAK, whole hole": 538.59}}, "absorption_with_the_defect": {"cross-section_in_Mb_at_every_0.5_eV_from_528_eV": {"r²SCAN, whole hole": "0.00 0.00 0.00 0.00 0.00 0.00 0.00 0.00 0.03 0.11 0.34 0.83 1.28 1.36 1.19 1.04 0.93 0.85 0.83 0.84 0.80 0.74 0.72 0.64 0.59 0.54 0.49 0.46 0.41 0.38 0.36 0.33 0.28 0.27 0.27 0.29 0.30 0.29 0.29 0.30 0.33", "r²SCAN, half a hole": "0.00 0.00 0.00 0.00 0.00 0.00 0.00 0.01 0.06 0.15 0.32 0.54 0.81 1.07 1.27 1.24 1.11 1.06 1.09 1.08 1.00 1.02 0.96 0.82 0.78 0.76 0.72 0.63 0.55 0.52 0.47 0.39 0.35 0.34 0.35 0.35 0.33 0.32 0.33 0.35 0.37", "LAK, whole hole": "0.00 0.00 0.00 0.00 0.00 0.00 0.00 0.01 0.04 0.12 0.38 0.86 1.27 1.34 1.15 0.99 0.88 0.82 0.84 0.82 0.75 0.71 0.69 0.62 0.57 0.53 0.47 0.43 0.39 0.37 0.35 0.32 0.28 0.27 0.28 0.30 0.30 0.29 0.29 0.30 0.32"}, "peaks_in_eV_(and_Mb)": {"r²SCAN, whole hole": "534.3 (1.38)", "r²SCAN, half a hole": "535.1 (1.28), 537.2 (1.10)", "LAK, whole hole": "534.3 (1.36)"}, "edge_eV": {"r²SCAN, whole hole": 532.86, "r²SCAN, half a hole": 532.82, "LAK, whole hole": 532.82}, "mean_energy_eV": {"r²SCAN, whole hole": 538.41, "r²SCAN, half a hole": 538.85, "LAK, whole hole": 538.4}}, "change_from_the_perfect_film_eV": {"edge": {"r²SCAN, whole hole": 0.01, "r²SCAN, half a hole": -0.1, "LAK, whole hole": 0.01}, "mean energy": {"r²SCAN, whole hole": -0.2, "r²SCAN, half a hole": -0.23, "LAK, whole hole": -0.2}}, "run_times": ["r²SCAN ground state, with core levels and field gradients, in VASP, 2 runs (167 to 168 atoms): 543 to 762 s each on 16 vCPUs (AMD EPYC).", "r²SCAN single point with a core hole, and its absorption at that density, in VASP, 2 runs (167 to 168 atoms): 1,827 to 2,130 s each on 16 vCPUs (AMD EPYC).", "r²SCAN single point with half a core hole, and its absorption at that density, in VASP, 2 runs (167 to 168 atoms): 1,364 to 2,040 s each on 16 vCPUs (AMD EPYC, Intel Xeon).", "LAK single point with a core hole, and its absorption at that density, in VASP, 2 runs (167 to 168 atoms): 1,621 to 1,682 s each on 16 vCPUs (Intel Xeon).", "LAK ground state, with core levels and field gradients, in VASP, 2 runs (167 to 168 atoms): 491 to 626 s each on 16 vCPUs (AMD EPYC, Intel Xeon)."]}